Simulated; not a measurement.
{"formula": "CsTlSeO4", "space_group": "I-4", "property": "effective masses", "method": {"name": "r²SCAN+rVV10 without spin–orbit coupling or phonons, as the bare bands' conductivity masses, averaged over each edge's carriers at 300 K", "program": "The DFT code and BoltzTraP2 26.3.1"}, "notes": ["A carrier's mass is the harmonic mean over directions.", "The distance to the next band is the least at one k-point, among the states within 0.1 eV of the edge.", "Spin–orbit coupling on its heavy atoms can change the masses markedly.", "Coordinates of k are in the reciprocal axes of the conventional cell.", "The remaining notes are on the crystal's structure and ground state.", "The gap in r²SCAN+rVV10 is typically 20 to 30% too narrow, by our tests.", "With spin–orbit coupling a gap in r²SCAN+rVV10 is usually too narrow, so it needn't be nearer the real one than the gap without."], "caution": "Some of these results are doubtful; see the notes after them.", "structure": {"cell": {"a": 6.63, "c": 8.646}, "sites": [["Cs", "2a", 0, 0, 0], ["Tl", "2b", 0, 0, 0.5], ["Se", "2c", 0, 0.5, 0.25], ["O", "8g", 0.1232, 0.3353, 0.3578]], "relaxed_in": "r²SCAN+rVV10", "starting_structure": "a calculated one from the Alexandria database"}, "values": {"electron_mass_mₑ": 2.1, "electron_masses_by_direction_mₑ": {"in the ab plane": 4.2, "along c": 1.0}, "electron_density_of_states_mass_mₑ": 5.4, "effective_density_of_conduction_states_at_300_K_per_cm3": 3.2e+20, "conduction_bottom_at": "zone-boundary point k = (0.5, 0, 0.5)", "distance_to_the_next_conduction_band_eV": 0.56, "hole_mass_mₑ": 7.0, "hole_masses_by_direction_mₑ": {"in the ab plane": 5.8, "along c": 13}, "hole_density_of_states_mass_mₑ": 14, "effective_density_of_valence_states_at_300_K_per_cm3": 1.3e+21, "valence_top_at": "near k = (0.18, 0.27, 0.02)", "distance_to_the_next_valence_band_eV": 0.61}, "ground_state": {"method": "r²SCAN+rVV10", "program": "dft", "energy_above_hull_meV_per_atom": 107, "magnetic_order": "none"}, "notes_on_the_results": {"on_the_method": {"known_error": "We have no test on bands as narrow as its holes', whose masses depend strongly on the functional, and whose real carriers often hop as small polarons."}}, "run_times": {"this_property": ["r²SCAN+rVV10 single point with band energies, 2 runs (7 atoms, 4×4×4 k-mesh): 9 s (bands at 1 k-point) and 12 s (bands at 52 k-points) on 4 vCPUs (Intel Xeon).", "r²SCAN+rVV10 single point with band energies, 4 runs (7 atoms, 4×4×4 k-mesh): from 8 s (bands at 320 k-points) to 18 s (bands at 268 k-points) on 16 vCPUs (Intel Xeon), summing to 51 s.", "BoltzTraP2, band interpolation and Boltzmann transport (7 atoms, 2 bands, 574 irreducible k-points): 5 s on 4 vCPUs (AMD EPYC).", "Together these used 15 vCPU-minutes."]}}